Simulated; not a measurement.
{"formula": "AgAlSe2", "space_group": "I-42d", "property": "point defect", "of": {"defect": "interstitial Se"}, "method": {"name": "r²SCAN supercell at one k-point, searched from several starting structures in PBEsol, corrected for its size, and set against HSE06's band edges", "program": "VASP 6.6.1, with our DFT code for the band edges and the permittivity, and pydefect 0.10.1 for the correction", "known_error": "This sort of defect wasn't checked systematically, but donors' levels deeper than 0.1 eV were 0.4 eV from measured ones on average, and anion vacancies' 0.6 eV; formation energies were 0.5 eV off for Schottky and Frenkel pairs, nearly all in halides, and a like calculation of neutral oxygen vacancies was 0.8 eV off."}, "notes": ["Charges from +2 to −2 were calculated, in a supercell of 48 atoms whose images lie 11.0 Å apart. There, at one k-point, VASP relaxed 17 defect structures with PBEsol, and then, with r²SCAN, the best at each charge that the defect held. A relaxation stops, often at its first step in the second functional, once it is predicted to gain under 4 meV more in the first or 8 meV in the second, and that gain is counted. One that runs out of steps may have up to 50 meV left. The size correction (after Kumagai and Oba) uses a static permittivity of 8.2 to 8.6 by axis.", "Each charge's spin was chosen in PBEsol, at a k-point that splits degenerate levels, so a higher one may be the true one. Only a few of its possible places were calculated, so a lower one may have been missed. Only the nearest neighbours are listed, so longer bonds may be left out.", "The remaining notes are on the crystal's structure and ground state.", "r²SCAN puts Cu's and Ag's filled d levels too high, so such a compound's gap is typically 0.6 to 1.1 eV too narrow, and can close."], "caution": "Some of these results are doubtful; see the notes after them.", "structure": {"cell": {"a": 6.001, "c": 10.935}, "sites": [["Ag", "4a", 0, 0, 0], ["Al", "4b", 0, 0, 0.5], ["Se", "8d", 0.2875, 0.25, 0.125]], "relaxed_in": "r²SCAN", "starting_structure": "a measured one from the Crystallography Open Database"}, "values": {"host_band_gap_eV": 2.31, "stable_charges": [1, 0, -2], "further_charges_may_be_stable": true, "transition_levels": [{"charges": "+1/0", "above_valence_band_eV": 0.47, "below_conduction_band_eV": 1.84}, {"charges": "0/-2", "above_valence_band_eV": 2.06, "below_conduction_band_eV": 0.25}], "formation_energy_with_fermi_level_at_valence_band_top_eV": {"+2": 1.36, "+1": 1.29, "0": 1.76, "-1": 3.85, "-2": 5.87}, "formation_energy_with_fermi_level_in_mid_gap_eV": 1.76, "growth_for_these_energies": {"favours_the_defect": "most", "chemical_potentials_from_elements_at_0_K_eV": {"Se": 0.0}, "in_equilibrium_with": ["elemental Se"]}, "opposite_growth": {"chemical_potentials_from_elements_at_0_K_eV": {"Se": -0.9}, "in_equilibrium_with": ["elemental Ag", "solid Al₂Se₃ from the Materials Project"], "adds_to_formation_energy_eV": 0.9}, "unpaired_electrons": {"+1": 1, "0": 0, "-2": 0}, "capture_of_a_carrier": {"charge_before": 1, "captures": "electron", "zero_phonon_line_eV": 1.84, "relaxation_energy_eV": 0.16, "mean_phonon_energy_meV": 32, "huang_rhys_factor": 5.2, "classical_barrier_to_nonradiative_capture_eV": 4.28, "emission_peak_if_radiative_eV": 1.67, "emission_width_at_300_K_eV": 0.23}}, "ground_state": {"method": "r²SCAN", "program": "our DFT code", "energy_above_hull_meV_per_atom": 0, "magnetic_order": "none"}, "notes_on_the_results": {"notes": ["Aligned by the mean electrostatic potential, HSE06's valence-band top lies 0.42 eV below r²SCAN's, and its conduction-band bottom 0.12 eV above r²SCAN's, whose gap is 1.76 eV with the supercell's settings. Unless it is said below, a deep level stays put while those edges move, so its depth changes by that edge's shift.", "The level (0/−2) takes more than one electron at once, but there the charge −1 lies 0.04 eV higher, so near that a negative U isn't shown.", "At a charge of −2, it has 2 Al at 2.45 Å and 2 Ag at 2.60 to 2.90 Å, and one Ag atom has moved 1.8 Å off its site. At a charge of 0, it has 1 Se at 2.40 Å, 2 Al at 2.49 to 2.64 Å and 1 Ag at 2.72 Å, and one Se atom has moved 1.2 Å away from it. At a charge of +1, with one unpaired electron and 54% of the atoms' spin on two Se and two Ag, it has 1 Se at 2.37 Å, 2 Al at 2.55 to 2.69 Å and 1 Ag at 2.68 Å, and one Se atom has moved 1.2 Å away from it.", "At a charge of +2 it or the atoms near it can rearrange, but the best such structure that was found misses being stable by 0.07 eV where it comes nearest: it has 2 Se at 2.49 to 2.97 Å, 2 Ag at 2.58 to 2.61 Å and 2 Al at 2.75 to 2.98 Å, and one Ag atom has moved 1.0 Å off its site.", "At a charge of +1 the defect can capture an electron from the conduction-band bottom, which frees 1.84 eV. The atoms then move, by 2.1 amu^½ Å in mass-weighted distance, and give 0.16 eV to phonons, so the emission peaks at 1.67 eV. Of that relaxation, 0.07 eV is the correction for the cell's size, mostly for the ions' polarisation beyond it. The motion and its forces are only those within the cell. By the forces that set off that motion, the phonons' mean energy is 32 meV, and so the Huang–Rhys factor is 5.2. That makes the band 0.17 eV wide at half its height in the cold, and 0.23 eV at 300 K. The two states' parabolas cross 4.3 eV up, which is the classical barrier to capture without light. Any error in HSE06's gap passes into these energies. Stiff modes rule the phonons' mean energy, so the Huang–Rhys factor is a lower bound. In our tests in GaN, this method's emission peaks were 0.15 to 0.9 eV too low.", "So near the conduction-band bottom, and at so high a charge, (0/−2) may not lie in the gap at all, given the error of the correction for the cell's size."]}, "run_times": {"this_property": ["Our DFT code, r²SCAN single point (8 atoms, 75 k-points): 19 s on 4 vCPUs (Intel Xeon).", "Our DFT code, HSE06 single point with band energies (8 atoms, 75 k-points, bands at 2 k-points): 33 s on 16 vCPUs (Intel Xeon).", "Our DFT code, r²SCAN single point with band energies (8 atoms, 5×5×5 k-mesh, bands at 4 k-points): 10 s on 4 vCPUs (Intel Xeon).", "Our DFT code, r²SCAN DFPT Γ-point phonons, permittivity and Born charges with their ground state (8 atoms, 75 k-points, 672-point k-mesh for the field's response in a reduced basis): 12 min on 16 vCPUs (Intel Xeon).", "pydefect, finite-size charge corrections, 24 runs: 2 to 3 s each on 4 vCPUs (AMD EPYC), summing to 58 s.", "Its runs, timed or not, include those on the perfect crystal, and any on an element, but not those behind its hull of competing phases."]}}